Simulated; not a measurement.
{"formula": "Ni3Ir2B2", "space_group": "C2/m", "property": "electric field gradients and quadrupole couplings", "method": {"name": "r²SCAN", "program": "our DFT code", "known_error": "These runs use's own PAW data, which differ from the ground state's."}, "notes": ["The gradients are for atoms at rest. Vzz is the tensor's principal value of largest size. A coupling is the size of eQVzz/h, for the isotope's tabulated quadrupole moment Q (Stone, IAEA, INDC(NDS)-0833, 2021). A site's number counts its element's sites in the structure's order.", "Spin–orbit coupling is left out, which can move the gradients at and beside Ir. In our tests it moved some heavy elements' by next to nothing, and Bi's in Bi₂Se₃ by over half."], "caution": "Some of these results are doubtful; see the notes after them.", "values": {"sites": {"Ni1": {"Vzz_1e21_V_per_m2": -3.54, "asymmetry": 0.35, "isotope": "61Ni", "quadrupole_coupling_size_MHz": 13.9, "highest_NQR_line_MHz": 7.06}, "Ni2": {"Vzz_1e21_V_per_m2": -2.66, "asymmetry": 0.7, "isotope": "61Ni", "quadrupole_coupling_size_MHz": 10.4, "highest_NQR_line_MHz": 5.62}, "Ir": {"Vzz_1e21_V_per_m2": 8.02, "asymmetry": 0.6, "Vzz_axis": "at 77° to its shortest bond (to B)", "isotope": "191Ir", "quadrupole_coupling_size_MHz": 158, "highest_NQR_line_MHz": 83.7}, "B": {"Vzz_1e21_V_per_m2": 0.52, "asymmetry": 0.3, "isotope": "11B", "quadrupole_coupling_size_MHz": 0.514, "highest_NQR_line_MHz": 0.261}}}, "structure": {"cell": {"a": 8.213, "b": 2.807, "c": 6.725, "beta": 113.44}, "sites": [["Ni", "2a", 0, 0, 0], ["Ni", "4i", 0.1178, 0, 0.4327], ["Ir", "4i", 0.3359, 0, 0.1975], ["B", "4i", 0.3457, 0, 0.7575]], "relaxed_in": "r²SCAN", "starting_structure": "a calculated one from the Alexandria database"}, "ground_state": {"method": "r²SCAN", "program": "our DFT code", "energy_above_hull_meV_per_atom": 59, "magnetic_order": "none"}, "notes_on_the_results": {"notes": ["By Löwdin's projections in our DFT code, Ir's d orbitals hold 7.93 electrons, and dxy + dx²−y² − (dxz + dyz)/2 − dz² is −0.17, with z along the axis of Vzz. These counts move charge from anions to cations, so they compare only between sites with like neighbours, and to about 0.03 electron. A positive imbalance makes Vzz more positive, but uneven p orbitals, which aren't counted, often outweigh it.", "The gradient at Ir is less sure than the known error says.", "The gradient at Ni1 and Ni2 is less sure than the known error says. In our repeats of gradients over 0.3 × 10²¹ V/m² that passed our other checks, our DFT code's and VASP's sizes differed by over a quarter at 17 of 48 sites of Ni, against 4% of the sites of most other elements.", "At Ni1, Ni2 and B, a coarser mesh of k-points may change the gradient by up to a quarter, or by 0.04 × 10²¹ V/m² where it is small."]}, "run_times": {"this_property": ["Our DFT code, r²SCAN single point with electric field gradients (7 atoms, 5,880 k-points): 37 s on 16 vCPUs (Intel Xeon).", "Our DFT code, r²SCAN single point with electric field gradients on a coarser k-mesh as a check (7 atoms, 2,904 k-points): 42 s on 4 vCPUs (Intel Xeon).", "Our DFT code, r²SCAN single point (7 atoms, 1,458 k-points): 16 s on 16 vCPUs (AMD EPYC).", "Together these used 17 vCPU-minutes."]}}